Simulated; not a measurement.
{"formula": "Cu3VS4", "space_group": "P-43m", "property": "point defect", "of": {"defect": "Cu vacancy"}, "method": {"name": "r²SCAN supercell at one k-point, searched from several starting structures in PBEsol, corrected for its size, and set against HSE06's band edges", "program": "VASP 6.6.1, with our DFT code for the band edges and the permittivity, and pydefect 0.10.1 for the correction", "known_error": "This sort of defect wasn't checked systematically, but donors' levels deeper than 0.1 eV were 0.4 eV from measured ones on average, and anion vacancies' 0.6 eV; formation energies were 0.5 eV off for Schottky and Frenkel pairs, nearly all in halides, and a like calculation of neutral oxygen vacancies was 0.8 eV off."}, "notes": ["Charges from +1 to −1 were calculated, in a supercell of 64 atoms whose images lie 10.8 Å apart. There, at one mean-value k-point, away from Γ, VASP relaxed six defect structures with PBEsol, and then, with r²SCAN, the best at each charge that the defect held. A relaxation stops, often at its first step in the second functional, once it is predicted to gain under 4 meV more in the first or 8 meV in the second, and that gain is counted. One that runs out of steps may have up to 50 meV left. The size correction (after Kumagai and Oba) uses a static permittivity of 7.2.", "The remaining notes are on the crystal's structure and ground state.", "r²SCAN puts Cu's and Ag's filled d levels too high, so such a compound's gap is typically 0.6 to 1.1 eV too narrow, and can close."], "caution": "Some of these results are doubtful; see the notes after them.", "structure": {"cell": {"a": 5.375}, "sites": [["Cu", "3c", 0, 0.5, 0.5], ["V", "1b", 0.5, 0.5, 0.5], ["S", "4e", 0.2632, 0.2632, 0.2632]], "relaxed_in": "r²SCAN", "starting_structure": "a measured one from the Crystallography Open Database"}, "values": {"host_band_gap_eV": 2.04, "stable_charges": [0, -1], "transition_levels": [{"charges": "0/-1", "above_valence_band_eV": 0.11, "below_conduction_band_eV": 1.93, "kind": "probably a shallow acceptor"}], "formation_energy_with_fermi_level_at_valence_band_top_eV": {"0": 1.22, "-1": 1.33}, "formation_energy_with_fermi_level_in_mid_gap_eV": 0.31, "growth_for_these_energies": {"favours_the_defect": "most", "chemical_potentials_from_elements_at_0_K_eV": {"Cu": -0.82}, "in_equilibrium_with": ["solid VS₄ from the Materials Project"]}, "opposite_growth": {"chemical_potentials_from_elements_at_0_K_eV": {"Cu": 0.0}, "in_equilibrium_with": ["elemental Cu"], "adds_to_formation_energy_eV": 0.82}, "unpaired_electrons": {"0": 1, "-1": 0}}, "ground_state": {"method": "r²SCAN", "program": "our DFT code", "energy_above_hull_meV_per_atom": 0, "magnetic_order": "none"}, "notes_on_the_results": {"notes": ["Aligned by the mean electrostatic potential, HSE06's valence-band top lies 0.58 eV below r²SCAN's, and its conduction-band bottom 0.26 eV above r²SCAN's, whose gap is 1.20 eV with the supercell's settings. Unless it is said below, a deep level stays put while those edges move, so its depth changes by that edge's shift.", "At a charge of 0 the hole has a wide orbital made of the band's own states, so that hole's energy is counted from the valence-band top, and moves with it from r²SCAN to HSE06.", "At a charge of −1, its 4 nearest S (at first 2.29 Å away) move by under 0.05 Å on average, and its 2 nearest V (at first 2.69 Å away) move by under 0.05 Å on average. At a charge of 0, with one unpaired electron, its 4 nearest S (at first 2.29 Å away) move by under 0.05 Å on average, and its 2 nearest V (at first 2.69 Å away) move about 0.05 Å inwards.", "With the Fermi level at the valence-band top, the formation energy is 1.52 eV at a charge of +1. By these runs that charge is never stable, and in a larger cell the defect may not keep it.", "With the Fermi level less than 0.71 eV below the conduction-band bottom its energy is below zero, so it would form until it had pushed the Fermi level back.", "The level (0/−1) is probably shallow, since nearly all of its depth is the correction for the cell's size."]}, "run_times": {"this_property": ["Our DFT code, r²SCAN single point (8 atoms, 54 k-points): 7 s on 4 vCPUs (AMD EPYC).", "Our DFT code, HSE06 single point with band energies (8 atoms, 5×5×5 k-mesh, bands at 4 k-points): 64 s on 16 vCPUs (AMD EPYC).", "Our DFT code, r²SCAN single point with band energies (8 atoms, 128 k-points, bands at 4 k-points): 7 s on 4 vCPUs (AMD EPYC).", "Our DFT code, r²SCAN DFPT Γ-point phonons, permittivity and Born charges with their ground state (8 atoms, 5×5×5 k-mesh, further k-points of its own for the field's response): 19 s on 16 vCPUs (AMD EPYC).", "pydefect, finite-size charge corrections, 7 runs: 2 s each on 4 vCPUs, summing to 14 s.", "Its runs, timed or not, include those on the perfect crystal, and any on an element, but not those behind its hull of competing phases."]}}